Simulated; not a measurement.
{"material": "amorphous W₈₀Mo₂₀", "nominal_atomic_percent": {"Mo": 20.0, "W": 80.0}, "how_its_cells_were_made": "The learned potential PET-MAD-S 1.6 cooled 6 melts of about 100 atoms (starting temperature 2900 to 3300 K) at 25 to 230 K/ps, with its pressure corrected to DFT's, to 45% of their starting temperature, and then to 300 K in a few ps. VASP, in r²SCAN at one k-point, without spin, then relaxed each glass's atoms and volume at 0 K. So fast a quench leaves more disorder than a real glass has, and the composition may really crystallise or unmix.", "cell": "Number 4 of 5. One cell's values scatter about the glass's.", "atoms_in_the_cell": {"Mo": 20, "W": 80}, "structure": {"method": "A learned potential's quench, relaxed in r²SCAN by VASP.", "cubic_cell_side_angstrom": 11.792, "positions_angstrom": {"Mo": [[0.93, 6.54, 11.16], [5.06, 9.21, 10.23], [8.97, 5.58, 5.84], [4.59, 2.31, 0.5], [11.77, 11.61, 10.81], [0.93, 2.45, 8.91], [2.57, 3.96, 6.83], [10.23, 2.05, 10.24], [7.09, 3.01, 1.57], [10.2, 10.22, 0.73], [5.42, 9.46, 0.99], [5.99, 9.83, 3.74], [3.8, 5.09, 4.39], [5.67, 0.22, 1.57], [2.35, 3.39, 2.13], [5.9, 2.41, 8.57], [0.7, 8.74, 5.93], [0.33, 1.8, 3.77], [8.89, 5.11, 2.83], [3.4, 2.95, 9.51]], "W": [[10.26, 8.53, 10.57], [4.42, 10.98, 7.6], [0.94, 10.54, 1.61], [2.35, 5.92, 1.76], [0.34, 7.38, 8.59], [9.54, 1.34, 5.48], [2.77, 8.42, 0.75], [11.13, 11.07, 5.68], [3.48, 10.18, 2.73], [7.23, 1.65, 10.8], [1.67, 7.52, 3.77], [0.64, 3.92, 11.7], [9.66, 3.52, 0.43], [6.36, 6.62, 9.55], [5.12, 2.6, 3.28], [10.11, 6.07, 11.56], [4.7, 5.44, 7.53], [11.02, 4.66, 9.56], [6.75, 11.32, 8.77], [5.27, 3.18, 5.9], [6.66, 9.62, 6.33], [2.89, 0.92, 2.33], [11.54, 5.18, 2.13], [11.47, 9.95, 8.3], [1.32, 4.71, 4.44], [8.27, 4.09, 9.93], [11.0, 0.77, 8.05], [10.26, 11.69, 3.05], [11.72, 5.5, 6.78], [8.22, 7.81, 4.43], [6.61, 0.71, 6.13], [5.02, 4.86, 1.81], [1.84, 11.52, 6.61], [8.04, 9.99, 2.13], [1.23, 9.26, 10.6], [5.72, 4.29, 10.58], [10.81, 9.24, 3.56], [9.81, 8.35, 6.43], [3.24, 4.65, 11.41], [6.74, 7.32, 2.35], [9.96, 3.52, 7.43], [5.03, 6.92, 0.11], [7.18, 7.02, 6.95], [0.14, 7.93, 1.42], [6.45, 5.28, 4.21], [4.9, 8.28, 7.81], [8.54, 10.49, 4.75], [8.31, 1.67, 8.12], [2.83, 2.28, 4.68], [7.7, 8.04, 11.45], [3.1, 11.06, 0.03], [7.42, 0.77, 3.44], [2.06, 1.68, 11.55], [4.48, 0.14, 4.68], [9.3, 6.52, 8.71], [11.66, 1.59, 1.22], [7.5, 5.5, 0.44], [9.28, 11.31, 9.87], [1.44, 10.94, 4.14], [3.24, 7.21, 9.7], [4.7, 0.54, 10.18], [3.57, 1.56, 7.3], [7.22, 4.42, 7.51], [8.05, 8.93, 8.84], [7.27, 10.66, 11.35], [2.11, 11.71, 9.25], [8.97, 10.93, 7.24], [0.54, 2.29, 6.24], [9.37, 7.54, 1.83], [8.76, 0.79, 0.9], [7.85, 3.19, 4.91], [10.91, 6.74, 4.23], [2.4, 9.21, 8.12], [4.22, 7.58, 2.88], [2.59, 6.82, 6.55], [9.59, 2.48, 2.87], [3.5, 9.36, 5.4], [10.65, 3.95, 4.74], [5.24, 7.39, 5.22], [1.82, 5.15, 9.0]]}}, "density": {"method": "The volume that VASP's r²SCAN gave after the learned potential's quench.", "known_error": "Against 31 measured amorphous metals it was 3% high on average, and its root-mean-square error in a change was 9%.", "g_per_cm3": 16.8}, "resistivity": {"method": "Calculated by the Kubo–Greenwood formula, in r²SCAN without spin, by our plane-wave PAW DFT code, at 500 eV on a shifted 3×3×3 mesh. The formula's delta function is broadened to a half-width of 0.1 eV at 1/e of its height. The conductivity is averaged over the axes. The structure is VASP's relaxed one, with no thermal motion, so the temperature enters only by the Fermi function. Spin–orbit coupling, localisation beyond the cell, and a real sample's impurities, voids and surfaces are left out.", "known_error": "It narrowly missed our bar on 93 measured amorphous metals with under 40% of Mn, Fe and Co. It was about 10% low on average, and the root-mean-square error of the logarithm was 26% (32% among films), against 53% for one constant. By a split made afterwards, the 71 that are based on transition metals give 21% against 28%, with 83% of clearly different pairs in the right order, where our bar is 85%. All ten that measure over 300 µΩ cm came out at 0.4 to 0.7 of that. Only one of the 93 held nitrogen, and none was a boride or phosphide of an early transition metal.", "cautions": ["Some of these results are doubtful; see the notes after them."], "at_300_k_microohm_cm": 129.0, "at_other_broadenings_microohm_cm": {"0.05 eV": 131.0, "0.2 eV": 127.0, "0.4 eV": 122.0}, "notes_on_the_results": {"cautions": ["In this cell, Bragg reflections are stronger than in most of our glasses, and such partial order can lower the resistivity.", "Among the checked alloys that were calculated at 100 to 200 µΩ cm, one constant did as well as this method (22%), so a small difference from another such alloy may not be real."]}}, "density_of_states": {"method": "Our sums over the same levels, in r²SCAN without spin, by our plane-wave PAW DFT code, each broadened by exp(−x²/s²) with s = 0.15 eV, and counting both spins.", "known_error": "It wasn't checked against measurements. A measured Sommerfeld coefficient is larger than the bare one, by the electrons' coupling to vibrations and spins.", "at_the_fermi_level_per_ev_and_atom": 0.71}, "run_times": ["r²SCAN ground state and Kubo–Greenwood sums in our DFT code (100 atoms): 301 s on 16 vCPUs (AMD EPYC)."]}